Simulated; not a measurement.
{"formula": "Ag2SO4", "space_group": "Fddd", "property": "effective masses", "method": {"name": "r²SCAN without spin–orbit coupling or phonons, as the bare bands' conductivity masses, averaged over each edge's carriers at 300 K", "program": "The DFT code and BoltzTraP2 26.3.1"}, "notes": ["A carrier's mass is the harmonic mean over directions.", "The distance to the next band is the least at one k-point, among the states within 0.1 eV of the edge.", "Coordinates of k are in the reciprocal axes of the conventional cell.", "The remaining notes are on the crystal's structure and ground state.", "r²SCAN puts Cu's and Ag's filled d levels too high, so such a compound's gap is typically 0.8 to 1.5 eV too narrow, and can close."], "caution": "Some of these results are doubtful; see the notes after them.", "structure": {"origin_choice": 2, "cell": {"a": 5.574, "b": 10.954, "c": 12.542}, "sites": [["Ag", "16f", 0.125, 0.4263, 0.125], ["S", "8a", 0.125, 0.125, 0.125], ["O", "32h", 0.0267, 0.2955, 0.4436]], "relaxed_in": "r²SCAN", "starting_structure": "a measured one from the Crystallography Open Database"}, "values": {"electron_mass_mₑ": 0.48, "electron_masses_by_direction_mₑ": {"along c": 0.41, "along b": 0.5, "along a": 0.56}, "electron_density_of_states_mass_mₑ": 0.48, "effective_density_of_conduction_states_at_300_K_per_cm3": 8.3e+18, "conduction_bottom_at": "Γ", "distance_to_the_next_conduction_band_eV": 2.69, "hole_mass_mₑ": 2.1, "hole_masses_by_direction_mₑ": {"along a": 1.7, "along c": 2.0, "along b": 3.1}, "hole_density_of_states_mass_mₑ": 3.8, "effective_density_of_valence_states_at_300_K_per_cm3": 1.8e+20, "valence_top_at": "near k = (0, 0, 0.83)", "distance_to_the_next_valence_band_eV": 0.0}, "ground_state": {"method": "r²SCAN", "program": "dft", "energy_above_hull_meV_per_atom": 0, "magnetic_order": "none"}, "notes_on_the_results": {"notes": ["The gap of these bands, 1.69 eV, is well under HSE06's with spin–orbit coupling, 2.99, so their edges may be other states than the real ones, or have other shapes.", "The remaining notes are on the crystal's structure and ground state.", "Its cell's b ends 7% longer than in the measured structure from which it began, which is beyond the usual error."], "on_the_method": {"known_error": "These bands' gap is far from HSE06's, which our tests don't cover, and a light band's mass can then be off by a factor of two or more."}}, "run_times": {"this_property": ["r²SCAN single point with band energies, 2 runs (14 atoms, 4×4×4 k-mesh): 6 s (bands at 1 k-point) and 20 s (bands at 57 k-points) on 4 vCPUs.", "r²SCAN single point with band energies, 5 runs (14 atoms, 4×4×4 k-mesh): from 8 s (bands at 91 k-points) to 20 s (bands at 281 k-points) on 16 vCPUs, summing to 71 s.", "BoltzTraP2, band interpolation and Boltzmann transport (14 atoms, 4 bands, 648 irreducible k-points): 16 s on 4 vCPUs (AMD EPYC).", "Together these used 22 vCPU-minutes."]}}